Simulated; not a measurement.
{"formula": "Sc6Ir5Al", "space_group": "Immm", "property": "plasma frequency and Fermi velocity", "method": {"name": "r²SCAN", "program": "The DFT code and BoltzTraP2 26.3.1", "known_error": "In our tests on 28 metals, its plasma frequencies missed the measured ones by 13% in the median and were mostly too high, most of all in the magnets Fe and FeSn, at 1.7 and 2.6 times the measured."}, "notes": ["BoltzTraP2 interpolated the bands from 3306 irreducible k-points. The sums over the Fermi surface are at 300 K, without spin–orbit coupling. The plasma frequency is Drude's, unscreened. All electrons are taken to have one mean free path λ, which isn't calculated. Correlations that make electrons heavier are left out."], "values": {"plasma_frequency_eV": 1.83, "rms_fermi_velocity_1e5_m_per_s": 4.18, "resistivity_times_mean_free_path_1e-16_ohm_m2": 71.2, "lowest_plasma_frequency_eV": 1.21, "highest_plasma_frequency_eV": 2.58, "resistivity_times_mean_free_path_along_best_axis_1e-16_ohm_m2": 45.0, "resistivity_times_mean_free_path_along_worst_axis_1e-16_ohm_m2": 111}, "structure": {"cell": {"a": 4.575, "b": 6.453, "c": 13.756}, "sites": [["Sc", "4g", 0, 0.2419, 0], ["Sc", "8l", 0, 0.2541, 0.3303], ["Ir", "2b", 0, 0.5, 0.5], ["Ir", "4i", 0, 0, 0.1673], ["Ir", "4j", 0.5, 0, 0.3375], ["Al", "2c", 0.5, 0.5, 0]], "relaxed_in": "r²SCAN", "starting_structure": "a calculated one from the Alexandria database"}, "ground_state": {"method": "r²SCAN", "program": "dft", "energy_above_hull_meV_per_atom": 29, "magnetic_order": "none"}, "notes_on_the_results": {"notes": ["The plasma frequency is 2.58 eV along b, 1.40 along a and 1.21 along c, with a root mean square of 1.83. On their own k-mesh, these sums have 0.12 states per eV and atom at the Fermi level.", "The resistivity times λ is 45.0 × 10⁻¹⁶ Ω m² along b, 92.0 along a and 111 along c, with a harmonic mean of 71.2."]}, "run_times": {"this_property": ["r²SCAN single point with band energies, 12 runs (12 atoms, 240 k-points): from 9 s (bands at 188 k-points) to 34 s (bands at 1,102 k-points) on 16 vCPUs (AMD EPYC), summing to 4.0 min.", "BoltzTraP2, band interpolation and Boltzmann transport, 4 runs (12 atoms): from 3 s (7 bands, 77 irreducible k-points) to 12 s (7 bands, 1,178 irreducible k-points) on 4 vCPUs (AMD EPYC), summing to 23 s.", "BoltzTraP2, band interpolation and Boltzmann transport (12 atoms, 8 bands, 3,306 irreducible k-points): 32 s on 32 vCPUs (Intel Xeon).", "Together these used 83 vCPU-minutes."]}}